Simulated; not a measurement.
{"material": "amorphous Sb₅₅As₉Se₁₉Te₁₇", "family": "selector and phase-change alloys", "design": {"base": "Sb", "second": "Se", "second_percent": 19, "third": "As", "third_percent": 9, "fourth": "Te", "fourth_percent": 17}, "nominal_atomic_percent": {"As": 9.0, "Sb": 55.0, "Se": 19.0, "Te": 17.0}, "method": "One cell of this glass, which learned potentials quenched from the melt and DFT then relaxed. One cell's values scatter about the glass's. The melts were cooled under a load, which was chosen to bring six trial glasses near their measured densities. So fast a quench leaves more disorder than a real glass has, and the composition may really crystallise or unmix. The cells were relaxed in r²SCAN+rVV10 at one k-point, without spin, first by VASP and then more tightly by our DFT code, which moved this cell's atoms by up to 0.06 Å. The density, the neighbours, the spectrum and HSE06's levels are our DFT code's, of the cells as it left them. The moduli, the formation energy and any dielectric constant are VASP's, of the cells as VASP had left them. A cell counts as relaxed if no force is over 0.15 eV/Å. A learned potential proposes how the ions follow a strain or a field, and directions in which it slides are pinned. That can leave one cell's modulus a fifth too high. The moduli are Voigt's averages, an upper bound. Neighbours are counted within 0.4 Å of the sum of their covalent radii but not across four-membered rings, and their means are over the atoms. The mean bond length averages each kind of bond's median. The formation energy is from the elements' crystals and molecules, whose runs had their own cutoff and k-meshes, with no correction. The electrons' responses are plain r²SCAN's. The spectrum is our DFT code's, of independent electrons on a 2×2×2 mesh, with the empty bands raised by HSE06's shift. Tauc's line is fitted where α is 100,000 to 400,000 per cm. The index is at 1550 nm, from that spectrum alone. The index leaves out the defects' absorption, below the Tauc gap or under 0.25 eV in r²SCAN. A nearly gapless cell's index can be a fifth from the others'. In plain r²SCAN this cell's gap is 0.34 eV at Γ, but 0.03 eV on the spectrum's mesh, so a gap at Γ overstates its band gap.", "check_against_measurements": {"summary": "Against measurements on chalcogenide films and glasses, this method's mean error, and its root-mean-square error in a change, were: density 3% low and 4% (32 cases, and 1 with no value); Young's modulus 14% low and 20% (32 cases); index 7% high and 11% (18 cases); dielectric constant κ 4% high and 24% (8 cases, and 2 with no value); Tauc gap 22% low and 29% (27 cases). Over amorphous materials of all sorts, they were 1% high and 2% for 50 bond lengths, and 1% high and 13% for 53 coordination numbers. Between like materials the Tauc gap did no better than predicting no change. There were too few cases to judge dielectric constant κ. No formation energy or thermal conductivity was compared. The check didn't have our DFT code's relaxation, spectra and levels, so the errors with those are untested.", "properties": {"density": {"bar": "met", "least_change_taken_as_resolved": "10%"}, "Young's modulus": {"bar": "missed, with an error in a change of 20%, against a bar of 13% and 44% for predicting no change", "least_change_taken_as_resolved": "22%"}, "refractive index": {"bar": "missed, with an error in a change of 11%, against a bar of 3.5% and 22% for predicting no change", "least_change_taken_as_resolved": "13%"}, "mean bond length": {"bar": "missed, with an error in a change of 2.7% among films, against a bar of 2% and 22% for predicting no change", "least_change_taken_as_resolved": "4%"}, "mean coordination number": {"bar": "missed, with an error in a change of 13% (15% among films), against a bar of 10% and 69% for predicting no change", "least_change_taken_as_resolved": "17%"}}, "failed": {"Tauc gap, between like materials": "an error in a change of 29%, against a bar of 9% and 24% for predicting no change"}}, "atoms_in_the_cell": {"As": 9, "Sb": 55, "Se": 19, "Te": 17}, "density_g_per_cm3": 5.742, "youngs_modulus_gpa": null, "mean_coordination": 2.78, "mean_bond_length_angstrom": 2.789, "formation_energy_ev_per_atom": 0.019, "refractive_index": 4.938, "tauc_gap_ev": 0.353, "bulk_modulus_gpa": null, "shear_modulus_gpa": null, "hse06_gap_between_levels_at_gamma_ev": 0.476, "failures": ["It gave no response to a field. As VASP had left it, its gap in r²SCAN is under 0.25 eV, which is too narrow for a finite field."], "structure_from_the_learned_potential": {"cubic_cell_side_angstrom": 14.551, "positions_angstrom": {"As": [[12.063, 9.848, 13.376], [8.795, 6.686, 5.309], [4.153, 8.102, 2.121], [10.412, 8.332, 6.139], [13.697, 8.762, 10.219], [2.982, 5.927, 5.114], [6.875, 8.272, 5.299], [1.556, 13.8, 2.432], [0.57, 2.309, 4.36]], "Sb": [[12.212, 5.833, 13.47], [6.303, 6.571, 3.259], [8.832, 1.303, 4.723], [14.369, 6.781, 11.838], [1.383, 8.628, 8.745], [3.939, 3.483, 4.625], [4.717, 12.112, 2.55], [2.465, 10.102, 2.664], [6.418, 4.649, 5.485], [1.762, 4.611, 7.181], [12.418, 8.025, 0.809], [0.076, 10.543, 11.971], [0.901, 3.289, 12.289], [5.936, 2.589, 10.682], [7.65, 2.44, 0.558], [12.509, 2.917, 4.082], [7.612, 6.662, 9.081], [3.552, 2.303, 13.938], [13.06, 2.223, 0.842], [4.733, 4.553, 12.474], [13.63, 1.072, 12.712], [10.194, 4.448, 6.92], [7.325, 11.895, 11.215], [0.698, 12.359, 0.341], [14.257, 13.566, 7.887], [0.093, 14.203, 4.648], [8.472, 13.933, 0.457], [5.365, 10.086, 8.346], [11.772, 14.217, 4.298], [3.094, 7.88, 12.615], [1.21, 1.8, 1.792], [9.435, 10.578, 13.152], [9.376, 5.873, 2.722], [9.669, 2.634, 9.127], [3.274, 0.789, 8.151], [2.464, 6.187, 1.257], [11.25, 6.829, 8.174], [14.1, 4.539, 10.037], [8.408, 9.316, 7.8], [4.016, 11.717, 14.324], [5.137, 9.056, 14.348], [6.868, 5.152, 14.238], [12.769, 3.216, 6.943], [9.123, 13.949, 10.463], [12.307, 12.037, 0.445], [13.981, 8.614, 4.776], [8.057, 7.992, 13.205], [5.427, 6.951, 7.168], [8.912, 4.369, 12.32], [6.476, 13.508, 6.159], [2.568, 12.119, 5.649], [9.341, 11.379, 1.419], [11.171, 11.341, 4.298], [6.1, 13.611, 13.306], [10.92, 12.235, 8.902]], "Se": [[1.975, 9.166, 5.151], [6.486, 8.081, 11.005], [7.308, 1.435, 6.845], [7.412, 14.002, 3.587], [1.308, 14.232, 13.236], [13.269, 10.855, 2.622], [4.013, 3.295, 7.849], [7.837, 3.253, 3.303], [0.001, 4.56, 14.432], [5.185, 0.965, 0.911], [11.485, 0.104, 1.775], [7.65, 1.587, 12.366], [1.979, 12.268, 8.19], [10.141, 3.605, 14.493], [9.859, 8.184, 1.48], [0.755, 1.372, 8.429], [10.047, 6.816, 11.927], [4.903, 10.78, 5.863], [1.125, 5.838, 3.507]], "Te": [[0.925, 8.72, 14.31], [2.934, 10.15, 10.886], [10.239, 9.73, 9.987], [11.302, 0.854, 7.572], [9.0, 12.08, 6.56], [13.364, 12.835, 10.54], [5.556, 12.833, 9.137], [4.462, 4.273, 1.927], [6.923, 10.275, 2.491], [10.536, 13.93, 12.935], [11.7, 3.289, 11.026], [12.997, 10.723, 6.479], [12.258, 5.659, 3.439], [3.699, 0.196, 5.35], [2.596, 6.16, 9.434], [3.838, 0.831, 11.423], [13.973, 6.784, 7.023]]}}, "structure_relaxed_by_dft": {"cubic_cell_side_angstrom": 14.725, "positions_angstrom": {"As": [[12.16, 9.884, 13.507], [8.977, 6.804, 5.384], [4.281, 8.284, 2.154], [10.553, 8.429, 6.312], [13.757, 8.83, 10.254], [3.179, 5.905, 5.324], [7.051, 8.359, 5.369], [1.507, 14.158, 2.506], [0.365, 2.421, 4.406]], "Sb": [[12.362, 5.893, 13.576], [6.414, 6.537, 3.337], [8.967, 1.197, 5.119], [14.461, 6.837, 11.875], [1.296, 8.652, 8.791], [4.166, 3.477, 4.8], [4.721, 12.24, 2.49], [2.447, 10.172, 2.541], [6.745, 4.597, 5.489], [1.862, 4.62, 7.335], [12.463, 8.08, 0.761], [14.697, 10.616, 12.035], [0.845, 3.329, 12.331], [6.069, 2.459, 10.84], [7.606, 2.719, 0.425], [12.47, 2.983, 4.077], [7.716, 6.855, 9.281], [3.443, 2.262, 13.879], [13.298, 2.333, 0.803], [4.664, 4.467, 12.346], [13.854, 1.049, 12.931], [10.331, 4.552, 7.202], [7.394, 12.101, 11.458], [0.756, 12.573, 0.478], [14.555, 13.664, 7.978], [14.702, 14.472, 4.672], [8.735, 14.24, 0.516], [4.978, 10.064, 8.367], [11.842, 14.302, 4.221], [3.023, 8.011, 12.887], [1.207, 1.989, 1.882], [9.59, 10.717, 13.335], [9.512, 6.046, 2.813], [9.96, 2.583, 9.319], [3.433, 0.736, 8.186], [2.606, 6.274, 1.449], [11.514, 6.936, 8.337], [14.074, 4.53, 10.152], [8.529, 9.402, 7.855], [4.115, 11.906, 14.426], [5.148, 9.205, 14.503], [6.668, 5.286, 14.148], [12.896, 3.35, 6.9], [9.225, 14.129, 10.651], [12.533, 12.075, 0.378], [14.116, 8.746, 4.794], [8.17, 8.173, 13.323], [5.614, 7.268, 7.38], [8.916, 4.579, 12.395], [6.586, 13.556, 6.259], [2.525, 12.189, 5.67], [9.385, 11.604, 1.443], [11.37, 11.415, 4.24], [6.261, 13.837, 13.643], [10.99, 12.459, 8.98]], "Se": [[1.944, 9.23, 5.052], [6.574, 8.384, 11.063], [7.37, 1.209, 7.207], [7.493, 14.275, 3.77], [1.33, 14.336, 13.409], [13.456, 10.954, 2.583], [4.109, 3.287, 7.916], [8.204, 3.288, 3.718], [0.001, 4.683, 14.448], [5.152, 1.082, 0.723], [11.77, 0.123, 1.705], [7.735, 1.618, 12.689], [2.042, 12.273, 8.229], [10.032, 3.907, 14.639], [9.87, 8.244, 1.37], [0.92, 1.274, 8.506], [10.111, 6.957, 12.006], [4.823, 10.827, 5.872], [1.33, 5.816, 3.681]], "Te": [[0.918, 8.775, 14.627], [2.762, 10.141, 11.024], [10.325, 9.961, 10.062], [11.715, 0.921, 7.8], [9.171, 12.188, 6.61], [13.576, 12.928, 10.646], [5.772, 12.804, 9.244], [4.695, 4.359, 2.097], [6.965, 10.484, 2.544], [10.686, 14.086, 13.079], [11.78, 3.326, 11.344], [13.24, 10.911, 6.421], [12.4, 5.74, 3.514], [3.731, 0.088, 5.426], [2.581, 6.244, 9.566], [3.965, 0.706, 11.519], [14.122, 6.879, 7.023]]}}, "structure_as_vasp_had_left_it": {"cubic_cell_side_angstrom": 14.722, "positions_angstrom": {"As": [[12.175, 9.898, 13.498], [8.979, 6.799, 5.373], [4.272, 8.282, 2.155], [10.548, 8.425, 6.319], [13.758, 8.832, 10.246], [3.169, 5.914, 5.338], [7.056, 8.365, 5.376], [1.514, 14.154, 2.501], [0.36, 2.421, 4.409]], "Sb": [[12.348, 5.891, 13.567], [6.405, 6.548, 3.327], [8.978, 1.214, 5.095], [14.463, 6.834, 11.873], [1.3, 8.652, 8.777], [4.157, 3.48, 4.82], [4.718, 12.249, 2.49], [2.438, 10.18, 2.539], [6.738, 4.623, 5.501], [1.849, 4.616, 7.348], [12.471, 8.083, 0.757], [14.707, 10.622, 12.027], [0.858, 3.326, 12.31], [6.076, 2.463, 10.835], [7.605, 2.705, 0.449], [12.457, 2.975, 4.065], [7.705, 6.834, 9.287], [3.434, 2.265, 13.878], [13.295, 2.344, 0.792], [4.666, 4.476, 12.348], [13.846, 1.047, 12.91], [10.301, 4.553, 7.206], [7.388, 12.104, 11.467], [0.765, 12.563, 0.469], [14.551, 13.662, 7.954], [14.696, 14.462, 4.668], [8.751, 14.246, 0.54], [5.032, 10.067, 8.378], [11.823, 14.276, 4.232], [3.037, 8.002, 12.87], [1.211, 1.996, 1.88], [9.592, 10.722, 13.317], [9.504, 6.041, 2.794], [9.946, 2.562, 9.316], [3.434, 0.731, 8.189], [2.582, 6.273, 1.454], [11.503, 6.93, 8.355], [14.066, 4.529, 10.134], [8.499, 9.396, 7.854], [4.105, 11.908, 14.415], [5.156, 9.204, 14.503], [6.671, 5.285, 14.167], [12.881, 3.357, 6.897], [9.231, 14.125, 10.65], [12.526, 12.082, 0.39], [14.113, 8.741, 4.786], [8.168, 8.169, 13.331], [5.603, 7.244, 7.372], [8.916, 4.561, 12.403], [6.583, 13.554, 6.255], [2.53, 12.187, 5.663], [9.402, 11.595, 1.45], [11.349, 11.38, 4.24], [6.263, 13.844, 13.652], [10.998, 12.442, 8.979]], "Se": [[1.947, 9.24, 5.054], [6.567, 8.379, 11.063], [7.394, 1.21, 7.197], [7.508, 14.272, 3.754], [1.332, 14.331, 13.394], [13.462, 10.95, 2.594], [4.112, 3.288, 7.921], [8.183, 3.304, 3.702], [0.001, 4.669, 14.437], [5.151, 1.091, 0.736], [11.736, 0.135, 1.719], [7.733, 1.611, 12.697], [2.05, 12.279, 8.227], [10.04, 3.896, 14.652], [9.866, 8.249, 1.352], [0.916, 1.28, 8.492], [10.109, 6.945, 12.004], [4.839, 10.832, 5.876], [1.311, 5.822, 3.697]], "Te": [[0.921, 8.775, 14.612], [2.783, 10.139, 10.999], [10.319, 9.946, 10.074], [11.714, 0.908, 7.788], [9.157, 12.152, 6.605], [13.569, 12.932, 10.637], [5.779, 12.838, 9.236], [4.684, 4.369, 2.106], [6.959, 10.479, 2.535], [10.7, 14.08, 13.082], [11.774, 3.316, 11.341], [13.232, 10.897, 6.435], [12.393, 5.74, 3.494], [3.747, 0.095, 5.419], [2.583, 6.244, 9.577], [3.968, 0.702, 11.518], [14.112, 6.865, 7.024]]}}, "notes_on_the_results": {"why_null": "Values of youngs_modulus_gpa, bulk_modulus_gpa and shear_modulus_gpa that aren't known to be sound are left out."}, "run_times": ["melt and quench on a learned NEP in LAMMPS, and an anneal on PET-MAD-S 1.6, 6 runs (100 atoms): 1,033 to 1,363 s each on 4 vCPUs (AMD EPYC).", "r²SCAN+rVV10 relaxation in our DFT code, 6 runs (100 atoms): 115 to 515 s each on 8 vCPUs (AMD EPYC, Intel Xeon).", "r²SCAN optical spectrum and HSE06 levels in our DFT code, 6 runs (100 atoms): 117 to 164 s each on 16 vCPUs (AMD EPYC)."]}